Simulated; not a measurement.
{"material": "amorphous P₂Zr₂O₉ on 4H-SiC", "family": "amorphous insulators on GaN and silicon carbide", "design": {"channel": "4H-SiC", "host": "P", "guest": "Zr", "share": 0.5, "nitrogen": 0}, "what": "one cell of amorphous P₂Zr₂O₉", "formula": "Zr16O72P16", "method": "Quenched from the melt with the learned potential PET-MAD, which also gave the vibrations, and relaxed with its cell in r²SCAN (our DFT code). The gap with vibrations is from one snapshot, so its difference from the gap at rest is noisy. A gap is at Γ. It passes over one filled level for every 20 anions, and up to as many empty ones that are spread over fewer than ten atoms. The optical permittivity is from r²SCAN in VASP.", "check_against_measurements": {"summary": "Barriers for holes were compared with 18 photoemission values from three groups, mostly of simple oxides on GaN. A change of insulator within one group's values was 0.63 eV off, against 1.03 eV for predicting no change, but among the metal oxides alone it was hardly better than predicting no change. Barriers for electrons failed the same check (1.6 eV off, no better than no change), and oxynitrides, the interface's own dipole and the other properties are unchecked.", "properties": {"barrier for holes": {"bar": "missed, with an error in a change of 0.63 eV, where 0.5 was allowed and predicting no change gives 1.03", "least_change_taken_as_resolved": "0.65 eV"}}, "failed": {"barrier for electrons": "an error in a change of 1.63 eV, against a bar of 0.50 and 1.60 for predicting no change"}}, "known_limit": "Against 12 measured cases on GaN and SiC, ten of this method's conduction edges were within about 0.8 eV, as often high as low. MgO's was about 3 eV too low, and that of an oxide of Al and Ti 1.5 eV too high. So a change in the barrier for electrons between insulators was no better than predicting none.", "caveats": ["By our own rule, a cell is partly crystallised if its cations' strongest Bragg peak is over half a perfect crystal's. Glassy ones have 0.15 to 0.4 of it, and some lie between.", "The hybrid's gaps of these glasses can miss those of real films by about 2 eV either way. Silica's is 9.9 eV against a measured 8.9 (Afanas'ev and Stesmans, 2000), and MgO's barriers on GaN are 2.3 eV for holes and 0.1 for electrons, against a measured 1.2 and 2.8 (Supardan and colleagues, 2019)."], "quench_ps": 14.1, "partly_crystallised": false, "density_g_cm3": 3.253, "optical_permittivity_zz": 2.934, "gap_ev": {"r2scan": 5.062, "hse06": 6.245, "dielectric_dependent_pbe0": 7.942, "dielectric_dependent_pbe0_with_vibrations": 7.597}, "cations": {"P": {"anions_around": 4.0, "median_bond_angstrom": 1.532}, "Zr": {"anions_around": 6.125, "median_bond_angstrom": 2.116}}, "largest_force_left_ev_angstrom": 0.017, "structure_from_learned_potential": {"lattice_angstrom": [[11.731, 0.0, 0.0], [0.0, 11.731, 0.0], [0.0, 0.0, 11.731]], "sites_fractional": [["O", 0.3152, 0.0439, 0.6131], ["O", 0.6337, 0.6085, 0.3343], ["O", 0.9151, 0.6323, 0.7778], ["O", 0.5011, 0.1172, 0.4151], ["O", 0.7396, 0.5544, 0.1238], ["O", 0.6117, 0.7766, 0.4709], ["O", 0.2315, 0.2955, 0.1949], ["O", 0.9082, 0.5492, 0.9796], ["Zr", 0.7246, 0.4553, 0.9825], ["O", 0.4452, 0.4868, 0.4866], ["Zr", 0.3159, 0.2172, 0.6654], ["O", 0.5817, 0.4082, 0.0551], ["O", 0.8865, 0.3363, 0.2102], ["Zr", 0.0487, 0.5549, 0.6557], ["Zr", 0.891, 0.2766, 0.5743], ["O", 0.6133, 0.2784, 0.4636], ["P", 0.402, 0.4943, 0.3651], ["O", 0.1556, 0.6919, 0.7011], ["O", 0.9566, 0.7558, 0.1241], ["O", 0.5593, 0.6509, 0.7205], ["P", 0.5621, 0.1718, 0.5191], ["P", 0.6719, 0.7258, 0.3683], ["Zr", 0.717, 0.9804, 0.2551], ["O", 0.4803, 0.204, 0.6139], ["O", 0.7695, 0.58, 0.5836], ["O", 0.0299, 0.1643, 0.2311], ["P", 0.2827, 0.717, 0.7046], ["O", 0.2989, 0.8353, 0.6389], ["O", 0.134, 0.0761, 0.8129], ["O", 0.3376, 0.7195, 0.8215], ["P", 0.8145, 0.3886, 0.3066], ["O", 0.6871, 0.379, 0.276], ["O", 0.259, 0.2927, 0.51], ["O", 0.8876, 0.925, 0.9048], ["O", 0.4245, 0.202, 0.1867], ["O", 0.5335, 0.8293, 0.9487], ["P", 0.9872, 0.5942, 0.8839], ["O", 0.187, 0.9017, 0.9587], ["O", 0.3763, 0.3716, 0.7162], ["P", 0.9769, 0.0761, 0.1565], ["O", 0.3569, 0.1877, 0.8334], ["O", 0.271, 0.4571, 0.3687], ["O", 0.8761, 0.0131, 0.2085], ["Zr", 0.5647, 0.5322, 0.1855], ["Zr", 0.0278, 0.8543, 0.999], ["P", 0.8358, 0.6807, 0.5359], ["P", 0.5681, 0.9461, 0.9923], ["O", 0.4662, 0.4056, 0.2889], ["O", 0.4977, 0.9222, 0.6176], ["O", 0.0492, 0.5099, 0.178], ["Zr", 0.9098, 0.5992, 0.1629], ["O", 0.7618, 0.2729, 0.686], ["Zr", 0.7261, 0.6423, 0.7521], ["Zr", 0.2903, 0.0302, 0.9205], ["O", 0.7381, 0.9625, 0.4221], ["O", 0.3397, 0.6306, 0.6266], ["O", 0.6682, 0.1379, 0.2374], ["O", 0.447, 0.505, 0.8514], ["O", 0.0455, 0.3101, 0.0343], ["O", 0.9764, 0.2188, 0.8523], ["O", 0.065, 0.505, 0.8287], ["O", 0.6595, 0.5997, 0.9096], ["Zr", 0.4419, 0.337, 0.8825], ["P", 0.3786, 0.9428, 0.6642], ["O", 0.7659, 0.4573, 0.7937], ["O", 0.6537, 0.0967, 0.5722], ["O", 0.8402, 0.3187, 0.4171], ["O", 0.4139, 0.6009, 0.2967], ["O", 0.3541, 0.3275, 0.0278], ["P", 0.6879, 0.3644, 0.7412], ["O", 0.0539, 0.6965, 0.9268], ["O", 0.7677, 0.9715, 0.7241], ["O", 0.6193, 0.9445, 0.1101], ["O", 0.737, 0.7938, 0.8375], ["O", 0.2665, 0.135, 0.058], ["O", 0.7954, 0.7812, 0.612], ["O", 0.166, 0.4815, 0.5513], ["Zr", 0.558, 0.2426, 0.2968], ["O", 0.9234, 0.1345, 0.0425], ["O", 0.8349, 0.3126, 0.9729], ["P", 0.7718, 0.9186, 0.8416], ["O", 0.8061, 0.7118, 0.4093], ["Zr", 0.6732, 0.922, 0.5686], ["O", 0.6751, 0.9855, 0.9123], ["O", 0.0578, 0.9867, 0.113], ["O", 0.6822, 0.8019, 0.2649], ["O", 0.0897, 0.3557, 0.3932], ["O", 0.6186, 0.3157, 0.8428], ["Zr", 0.4609, 0.5143, 0.6617], ["P", 0.0699, 0.1756, 0.7615], ["Zr", 0.4932, 0.6641, 0.9102], ["P", 0.9466, 0.2511, 0.9793], ["O", 0.152, 0.2701, 0.7298], ["P", 0.32, 0.2379, 0.1188], ["O", 0.993, 0.1539, 0.6562], ["O", 0.9637, 0.6594, 0.5407], ["O", 0.8561, 0.5118, 0.3192], ["O", 0.6107, 0.4214, 0.6556], ["O", 0.3798, 0.9525, 0.7926], ["P", 0.1946, 0.3925, 0.4604], ["O", 0.9576, 0.4109, 0.6222], ["Zr", 0.0669, 0.3466, 0.2125], ["O", 0.4683, 0.0274, 0.9829], ["O", 0.4853, 0.6239, 0.0716]]}, "structure_after_r2scan": {"lattice_angstrom": [[11.33, -0.216, -0.41], [-0.216, 11.915, 0.231], [-0.41, 0.231, 11.771]], "sites_fractional": [["O", 0.3147, 0.0558, 0.6003], ["O", 0.6368, 0.6109, 0.3244], ["O", 0.9155, 0.6319, 0.7819], ["O", 0.489, 0.1496, 0.4301], ["O", 0.7451, 0.5484, 0.1202], ["O", 0.5998, 0.7648, 0.4653], ["O", 0.2438, 0.2851, 0.2022], ["O", 0.9176, 0.5412, 0.9833], ["Zr", 0.7315, 0.4419, 0.9882], ["O", 0.4509, 0.5108, 0.481], ["Zr", 0.3233, 0.2233, 0.6681], ["O", 0.5719, 0.4053, 0.0489], ["O", 0.8843, 0.3562, 0.1952], ["Zr", 0.0437, 0.5363, 0.6575], ["Zr", 0.8491, 0.2716, 0.5692], ["O", 0.6582, 0.2661, 0.488], ["P", 0.4029, 0.4991, 0.3581], ["O", 0.1526, 0.6794, 0.7043], ["O", 0.9755, 0.7433, 0.1319], ["O", 0.5592, 0.6615, 0.7103], ["P", 0.5706, 0.1752, 0.5379], ["P", 0.6646, 0.7273, 0.3653], ["Zr", 0.7208, 0.9835, 0.2673], ["O", 0.4991, 0.22, 0.629], ["O", 0.7655, 0.5733, 0.5747], ["O", 0.0338, 0.1613, 0.2197], ["P", 0.2776, 0.7256, 0.6962], ["O", 0.2694, 0.849, 0.637], ["O", 0.1231, 0.0807, 0.8079], ["O", 0.3516, 0.7348, 0.8079], ["P", 0.8254, 0.3922, 0.3019], ["O", 0.6893, 0.3835, 0.2772], ["O", 0.2729, 0.305, 0.5109], ["O", 0.881, 0.894, 0.9144], ["O", 0.4416, 0.2109, 0.1746], ["O", 0.5185, 0.8351, 0.9726], ["P", 0.995, 0.5907, 0.888], ["O", 0.1934, 0.9079, 0.9623], ["O", 0.3791, 0.3803, 0.7137], ["P", 0.9829, 0.0676, 0.149], ["O", 0.3564, 0.2026, 0.8382], ["O", 0.2658, 0.4671, 0.367], ["O", 0.875, 0.0122, 0.2009], ["Zr", 0.5667, 0.5301, 0.1759], ["Zr", 0.0379, 0.8443, 0.0062], ["P", 0.8353, 0.6785, 0.538], ["P", 0.5679, 0.9515, 0.9963], ["O", 0.4657, 0.403, 0.3036], ["O", 0.4812, 0.9118, 0.6178], ["O", 0.0732, 0.5033, 0.1795], ["Zr", 0.9281, 0.5873, 0.1643], ["O", 0.7398, 0.2699, 0.7009], ["Zr", 0.7267, 0.6181, 0.7438], ["Zr", 0.2919, 0.04, 0.9175], ["O", 0.7362, 0.9552, 0.4371], ["O", 0.3346, 0.6526, 0.6129], ["O", 0.6721, 0.1383, 0.2686], ["O", 0.4344, 0.5254, 0.8436], ["O", 0.0484, 0.3083, 0.0325], ["O", 0.979, 0.2306, 0.8443], ["O", 0.0669, 0.5019, 0.8348], ["O", 0.6625, 0.5739, 0.8973], ["Zr", 0.4374, 0.3623, 0.8923], ["P", 0.3653, 0.9502, 0.6591], ["O", 0.7878, 0.4453, 0.805], ["O", 0.6434, 0.0778, 0.5842], ["O", 0.859, 0.31, 0.4013], ["O", 0.4116, 0.5935, 0.2714], ["O", 0.3368, 0.3378, 0.0254], ["P", 0.6873, 0.3675, 0.754], ["O", 0.067, 0.6911, 0.9333], ["O", 0.7603, 0.9437, 0.7294], ["O", 0.6303, 0.966, 0.112], ["O", 0.7024, 0.7748, 0.8488], ["O", 0.2659, 0.1379, 0.0553], ["O", 0.7939, 0.7675, 0.6181], ["O", 0.1606, 0.477, 0.5485], ["Zr", 0.5634, 0.2481, 0.3053], ["O", 0.9381, 0.1201, 0.0241], ["O", 0.8295, 0.2928, 0.9711], ["P", 0.7582, 0.8942, 0.8493], ["O", 0.8044, 0.7208, 0.4124], ["Zr", 0.6617, 0.9042, 0.5735], ["O", 0.6738, 0.9734, 0.9109], ["O", 0.0618, 0.9754, 0.1216], ["O", 0.6664, 0.812, 0.2667], ["O", 0.0899, 0.3485, 0.3875], ["O", 0.6128, 0.328, 0.8538], ["Zr", 0.4502, 0.5296, 0.6556], ["P", 0.0584, 0.1792, 0.7514], ["Zr", 0.5142, 0.6808, 0.8955], ["P", 0.949, 0.2439, 0.9709], ["O", 0.1464, 0.2676, 0.7093], ["P", 0.3218, 0.2409, 0.1147], ["O", 0.9633, 0.1564, 0.6538], ["O", 0.9667, 0.6571, 0.5475], ["O", 0.8716, 0.5125, 0.3231], ["O", 0.6154, 0.4482, 0.6744], ["O", 0.3718, 0.9675, 0.7862], ["P", 0.1944, 0.3958, 0.4595], ["O", 0.9345, 0.4035, 0.6179], ["Zr", 0.0777, 0.3406, 0.2085], ["O", 0.4731, 0.0374, 0.9769], ["O", 0.5027, 0.6243, 0.0547]]}, "run_times": ["r²SCAN and HSE06 on the channel's crystal in our DFT code (8 atoms): 8 s on 16 vCPUs (Intel Xeon).", "melt, quench and vibrations of the glass with PET-MAD, 6 runs (104 atoms): 822 to 900 s each on 4 vCPUs (Intel Xeon).", "r²SCAN relaxation of the glass in our DFT code, 6 runs (104 atoms): 122 to 902 s each on 16 vCPUs (AMD EPYC, Intel Xeon).", "levels of the glass in our DFT code, once with HSE06 and twice with dielectric-dependent PBE0, 6 runs (104 atoms): 188 to 591 s each on 16 vCPUs (AMD EPYC, Intel Xeon).", "melt and quench of the insulator on the channel with PET-MAD, 10 runs (284 atoms): 735 to 1,590 s each on 16 vCPUs (AMD EPYC, Intel Xeon).", "r²SCAN relaxation of the stack in our DFT code, 10 runs (380 atoms): 234 to 702 s each on 16 vCPUs (AMD EPYC, Intel Xeon)."]}